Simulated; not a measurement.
{"formula": "Ag6NiBr12", "space_group": "R-3", "property": "magnetic moments under pressure", "method": {"name": "r²SCAN+U+rVV10 (U = 2.4 eV on Ni), from cells of slightly less and more volume with the shape and atoms relaxed, at 0 K", "program": "dft", "known_error": "In our tests of r²SCAN on three strongly magnetic metals, the net moment's fall with pressure was within 12% of the measured one in two of them, but three times too small in YFe₂, and in 29 crystals whose d ln m/d ln V was 1 or more, another meta-GGA found no magnetic order in half, and typically differed by a factor of two in the rest."}, "notes": ["The remaining notes are on the crystal's structure and ground state.", "r²SCAN+U+rVV10 can choose the wrong magnetic order, or give one to a crystal that really has none."], "caution": "The crystal's structure or ground state is in some doubt; see the notes after the results.", "values": {"log_moment_slope_with_log_volume": 0.08, "hydrostatic_bulk_modulus_GPa": 36.0}, "structure": {"cell": {"a": 11.597, "c": 12.781}, "sites": [["Ag", "18f", 0.0342, 0.2696, 0.6709], ["Ni", "3a", 0, 0, 0], ["Br", "18f", 0.0127, 0.1896, 0.375], ["Br", "18f", -0.0006, 0.1794, 0.8852]], "relaxed_in": "r²SCAN+U+rVV10 (U = 2.4 eV on Ni)", "starting_structure": "a calculated one from the Alexandria database"}, "ground_state": {"method": "r²SCAN+U+rVV10", "program": "dft", "energy_above_hull_meV_per_atom": 53, "magnetic_order": "antiferromagnetic", "kind_of_order_is_decided_in_this_method": false}, "notes_on_the_results": {"notes": ["With 2% less and more volume (steps of 0.02 in ln V), and the shape and atoms relaxed, in the same magnetic order, the pressure changes by +0.77 and −0.67 GPa, which is a bulk modulus of 36.0 GPa. Each 1% of volume changes a by 0.22% and c by 0.57%.", "The integral of the spin density's size, which is 0.12 μB per atom, changes by −0.17% when squeezed and by +0.14% when stretched, so d ln m/d ln V is 0.08.", "The remaining notes are on the crystal's structure and ground state.", "The crystal's relaxation moved far from the starting structure.", "The crystal's strongest bonds, judged by their lengths, formed layers before its relaxation, and now form a three-dimensional network.", "The magnetic order is undecided, since the lowest states are too close to rank with confidence.", "The crystal comes out as a metal with its U, which suits insulators: a U favours moments, and an order of charges or orbitals that would open a gap can be missed."]}, "run_times": {"this_property": ["r²SCAN+U+rVV10 relaxation in a fixed cell, 5 runs (38 atoms, 98 k-points, spin-polarised): from 4.8 min (1 step) to 24 min (6 steps) on 16 vCPUs, summing to 72 min."]}}